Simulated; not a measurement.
{"step": "CCCCC* → CCCC* + C*", "face": "δ-Ni₂Si(100)", "about": "Part of a survey of atoms and small clusters of C, B, Si and P, some with N or O, which a precursor or co-reactant might leave in the thermal atomic layer deposition of Ni2Si on itself. The slab was cut from the crystal at rev-vdW-DF2's lattice (a = 5.016, b = 3.715, c = 7.040 Å), and is 6.9 Å thick, with its lowest 44% of atoms held and Ni outermost. In rev-vdW-DF2 it had the lowest surface energy, by only 1 to 3%, of 57 endings of 9 low-index faces that aren't polar, each in its smallest cell, at chemical potentials midway between those of the film's equilibria with its two neighbouring solids. In rev-vdW-DF2's tests of this slab with Cl, CO and an adatom, a finer k-mesh than the energies' moved an energy of adsorption by up to 0.007 eV (0.5%), a wider cell (where the site was the same) by 0.009 eV (0.7%), and more held layers by 0.07 eV (5.0%), where the percentages are of those energies' mean size. The film is taken to be this form of the crystal, though it may grow in another, or be amorphous.", "method": "Plane-wave PAW DFT in our DFT code. rev-vdW-DF2 made the structures and vibrations, from starts that learned potentials proposed, and r²SCAN+rVV10, optB88-vdW and RPBE are single points on those structures. optB88-vdW is close kin to rev-vdW-DF2, so their agreement shows little, and RPBE has no dispersion, so it binds large fragments too weakly. A star marks what is adsorbed. Each fragment is alone in its cell on a clean face, where a film that grows is crowded and rough. Energies are electronic, with no zero-point energy unless they say so. The slab is Ni48Si24, with its lowest 32 atoms held, in a cell of 1.05 nm² by 22.5 Å, with a dipole correction. Its k-mesh is 2×2 shifted for structures and 3×3 for energies, which are extrapolated from a Gaussian smearing of 0.2 eV. Each energy had a search for lower electronic states. rev-vdW-DF2's also tested for a magnet, and the other methods have spin only where it found one. Wavenumbers are with the slab held still, so by the reduced mass the stretch of a bond to one of its atoms is too low, by up to about half where that atom is much the lighter. Reactants and products are each at their lowest found, and apart, from runs that aren't among those timed here. Atoms count as bonded within 1.22 times the sum of their covalent radii plus 0.1 Å, and hollows of different stacking aren't told apart.", "search": "The learned potential PET-MAD began 18 scans and 40 guesses with the bonds half made, and refined the lowest, which it also tried at 24 other places. Another learned potential climbed from 32 copies of the lowest tops. DFT tried 2 of the lowest paths, and a lower one may exist. Moves between sites and conformers are taken to be faster than the step. One calculator jumped between all these structures, which is the likely cause of any warning on its trajectory's energy.", "known_errors": ["Against 15 barriers of small molecules on Ru, Rh, Ir and NiAl, derived from measurements (three are those of functionals that match molecular beams, one of them RPBE), the mean absolute error was 0.41 eV (46% of the mean size) in rev-vdW-DF2, 0.50 (55%) in r²SCAN+rVV10, 0.35 (39%) in optB88-vdW and 0.16 (18%) in RPBE. On average rev-vdW-DF2 put the 7 from the gas 0.56 eV (77%) too low, the 5 splittings on the surface 0.29 eV (31%) too low and the 3 recombinations 0.28 eV (22%) too high. In rev-vdW-DF2, 29 differences between them of over 0.2 eV (0.87 on average) were 58% off, and 86% had the right sign. So rev-vdW-DF2 missed our pass mark (0.2 eV and 25%, with differences under 50% off and 85% right in sign). RPBE met it. Trends between faces are barely tested. No measured case had a halogen, a precursor or a large ligand, or was on Mo or a silicide.", "No measured case had B, Si, P, a bare cluster or a C–C scission, and the error in an energy of formation grows with each atom.", "A random 162 steps were searched again on PET-MAD alone, about three times as hard and from another seed. In rev-vdW-DF2 its top was over 0.1 eV lower (about 14% of a typical barrier) in 24, and that much higher in 11. Only 10 of the lower ones were converged saddles that lead to the products, and those were at most 0.5 eV lower.", "As a test of the program alone, VASP made r²SCAN+rVV10 single points on the same structures for 1099 steps of smaller fragments without spin. Its barriers differed from our DFT code's by a mean 0.004 eV (0.6% of their mean size), and by at most 0.03."], "outcome": "The top is a saddle that was converged on DFT's forces, with a negative curvature along its mode. DFT relaxations from its two sides gave the structures before and after it. Those could stop at 0.05 eV/Å, so either may be a shelf and no true minimum.", "top_above_the_reactants_eV": {"rev-vdW-DF2": 1.35, "r²SCAN+rVV10": 1.29, "optB88-vdW": 1.56, "RPBE": 1.48, "range": "0.27 eV, 19% of their mean size (0.27 eV without RPBE)"}, "reaction_energy_eV": {"rev-vdW-DF2": 0.61, "r²SCAN+rVV10": 0.45, "optB88-vdW": 0.81, "RPBE": 0.66, "range": "0.36 eV, 57% of their mean size (0.36 eV without RPBE)", "signs": "agree"}, "rates": {"about": "By transition-state theory, at kT/h over the highest in free energy of the top and the two sides, with no tunnelling, diffusion or count of equivalent paths. Where two fragments meet, a constant is per site, and is to be multiplied by both coverages. The adsorbate's atoms vibrate harmonically on a rigid slab, with imaginary modes and those under 50 cm⁻¹ raised to that, which understates the entropy of what is loosely bound.", "°C": [200, 300, 400], "forward": {"rev-vdW-DF2_zero_point_change_to_the_top_eV": -0.06, "rev-vdW-DF2_prefactor_over_the_top_at_300_°C_per_s": "5.6e+12", "log10_rate_constant_per_s": {"rev-vdW-DF2": [-1.0, 1.4, 3.1], "r²SCAN+rVV10": [-0.4, 1.9, 3.6], "optB88-vdW": [-3.3, -0.4, 1.6], "RPBE": [-2.5, 0.2, 2.1], "range": [2.9, 2.3, 2.0], "range_without_RPBE": [2.9, 2.3, 2.0]}}, "backward": {"rev-vdW-DF2_zero_point_change_to_the_top_eV": -0.02, "rev-vdW-DF2_prefactor_over_the_top_at_300_°C_per_s": "3.8e+12", "log10_rate_constant_per_s": {"rev-vdW-DF2": [4.9, 6.3, 7.2], "r²SCAN+rVV10": [3.9, 5.4, 6.5], "optB88-vdW": [4.8, 6.2, 7.2], "RPBE": [4.0, 5.5, 6.6], "range": [1.0, 0.9, 0.7], "range_without_RPBE": [1.0, 0.9, 0.7]}}}, "in_rev-vdW-DF2": {"apart": {"CCCCC*": "C to 2 Ni and 1 Si (×2); C to 1 Ni (×2)", "C*": "C to 3 Ni and 1 Si", "CCCC*": "C to 2 Ni; C to 1 Ni; C to 1 Si; C to 1 Ni and 1 Si"}, "along_the_path": {"before": {"eV_against_the_top_on_the_structures_mesh": -1.19, "parting_C1–C2_Å": 1.35, "bonded": "C to 2 Ni and 1 Si; C to 2 Ni; C to 1 Ni; C to 1 Si; C to 1 Ni and 1 Si"}, "top": {"eV_against_the_top_on_the_structures_mesh": 0.0, "parting_C1–C2_Å": 2.0, "bonded": "C to 3 Ni and 1 Si; C to 2 Ni; C to 1 Ni; C to 1 Si; C to 1 Ni and 1 Si"}, "after": {"eV_against_the_top_on_the_structures_mesh": -0.53, "parting_C1–C2_Å": 3.05, "bonded": "C to 3 Ni and 1 Si; C to 2 Ni and 1 Si; C to 1 Ni; C to 1 Si; C to 1 Ni and 1 Si"}}, "at_the_top": {"bonds_to_the_slab_Å": {"C1–Ni(s)": [1.85, 1.87, 2.05], "C1–Si(s)": [1.93], "C2–Ni(s)": [1.89, 2.11], "C3–Ni(s)": [2.12], "C4–Si(s)": [2.28], "C5–Ni(s)": [1.87], "C5–Si(s)": [2.03]}, "own_bonds_Å": {"C2–C3": 1.29, "C3–C4": 1.35, "C4–C5": 1.29}, "bader_charge_e": -2.12, "bader_charges_e": {"C1": -0.98, "C2": -0.15, "C3": -0.22, "C4": -0.3, "C5": -0.47}, "work_function_eV": {"clean": 4.95, "with_it": 5.25}, "d_band_centre_of_the_bonded_atoms_when_clean_eV": -1.51, "largest_move_of_a_slab_atom_Å": 0.67, "wavenumbers_cm-1": "369i 137 254 271 294 339 392 395 407 452 470 608 960 1688 1801", "structure_Å": "C1 0.00 0.00 0.32; C2 1.80 -0.10 1.18; C3 2.67 0.82 1.41; C4 3.65 1.75 1.42; C5 4.61 2.59 1.22; Ni(s) -0.92 -1.00 -1.22; Si(s) 0.69 0.88 -1.25; Ni(s) -1.54 0.98 0.06; Ni(s) 1.07 -1.52 0.18; Ni(s) 2.83 0.28 -0.63; Si(s) 4.39 2.00 -0.72; Ni(s) 5.81 3.59 0.19"}}, "run_times": ["a search for a fragment's poses with the learned potential PET-MAD (77 atoms): 480 s on 16 vCPUs (AMD EPYC).", "a search for a step's saddles with the learned potential PET-MAD (77 atoms): 570 s on 16 vCPUs (Intel Xeon).", "rev-vdW-DF2 search for a saddle and its ends in our DFT code, with the learned potential PET-MAD choosing the steps (77 atoms): 412 s on 16 vCPUs (AMD EPYC).", "rev-vdW-DF2 relaxation of a slab in our DFT code (72 atoms): 23 s on 16 vCPUs (AMD EPYC).", "rev-vdW-DF2 single point on a slab in our DFT code, with a search for lower electronic states, 3 runs (72 to 77 atoms): 21 to 658 s each on 16 vCPUs (AMD EPYC, Intel Xeon).", "r²SCAN+rVV10 single point on a slab in our DFT code, with a search for lower electronic states, 2 runs (72 to 77 atoms): 89 to 161 s each on 16 vCPUs (AMD EPYC).", "optB88-vdW single point on a slab in our DFT code, with a search for lower electronic states, 2 runs (72 to 77 atoms): 32 to 70 s each on 16 vCPUs (AMD EPYC).", "RPBE single point on a slab in our DFT code, with a search for lower electronic states, 2 runs (72 to 77 atoms): 26 to 27 s each on 16 vCPUs (AMD EPYC).", "searches for saddles and their ends with a learned potential, and not DFT (77 atoms): 18 s on one shared H100.", "rev-vdW-DF2 force constants of an adsorbate by finite differences in our DFT code (77 atoms): 329 s on 16 vCPUs (AMD EPYC)."]}